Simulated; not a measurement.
{"formula": "GdGaGe2O7", "space_group": "P2_1/c", "property": "phonon spectrum", "method": {"name": "harmonic phonons by finite displacements in r²SCAN", "program": "The DFT code for the forces and phonopy 4.13 for the interpolation, with our own scripts for the force constants and sums", "known_error": "In our tests of r²SCAN on magnetic insulators, mostly with a U, the highest optical frequency at Γ, without any longitudinal shift, was typically 1% from the measured one and at worst 35% (17 crystals), and the entropy, which lacks the spins' part, up to 22% too low (4)."}, "notes": ["The force constants are from frozen waves at 8 distinct wavevectors, on a superlattice that is at least 13 Å across.", "The LO–TO splitting is from Born charges and ε∞ found by perturbation theory with PBEsol, on the crystal as relaxed in PBEsol, so the longitudinal modes and the highest frequency are less sure than the rest.", "The sums over the modes are given whether or not the crystal survives to each temperature, and leave out anharmonicity, thermal expansion and the spins' part.", "An instability between the calculated wavevectors could be missed, as could a weak one to a uniform strain.", "The Debye temperature is that of a Debye spectrum with the same mean frequency, and can lie far from the usual one, which rests on the sound waves.", "The dispersion's lines are in the reciprocal axes of the conventional cell, and run from Γ up to the wave that doubles the primitive cell. A point with * is interpolated, which is least sure for the lowest branches, and can make a real mode imaginary. At ζ = 0 the longitudinal modes have their shift for that direction. Only the lowest and the highest modes are listed, and … stands for the rest.", "Wavevectors q are in the reciprocal axes of the conventional cell.", "The remaining notes are on the crystal's structure and ground state.", "The gap in r²SCAN is typically 20 to 30% too narrow, by our tests.", "r²SCAN can choose the wrong magnetic order, or give one to a crystal that really has none."], "caution": "The crystal's structure or ground state is in some doubt; see the notes after the results.", "structure": {"cell": {"a": 7.182, "b": 6.57, "c": 12.785, "beta": 117.65}, "sites": [["Gd", "4e", 0.2397, 0.1454, 0.4739], ["Ga", "4e", 0.2112, 0.1004, 0.7309], ["Ge", "4e", 0.2162, 0.6576, 0.4579], ["Ge", "4e", 0.2997, 0.5888, 0.7223], ["O", "4e", 0.011, 0.6616, 0.9231], ["O", "4e", 0.1509, 0.6881, 0.1868], ["O", "4e", 0.2103, 0.0526, 0.8736], ["O", "4e", 0.2172, 0.1109, 0.2805], ["O", "4e", 0.2557, 0.5008, 0.5793], ["O", "4e", 0.4115, 0.6726, 0.9801], ["O", "4e", 0.4286, 0.1225, 0.6903]], "relaxed_in": "r²SCAN", "starting_structure": "a calculated one from the Materials Project"}, "values": {"has_imaginary_modes": false, "highest_frequency_cm-1": 910, "optical_frequencies_at_gamma_cm-1": [78, 79, 86, 87, 97, 101, 103, 107, 108, 113, 114, 119, 119, 122, 123, 132, 132, 135, 136, 141, 149, 153, 156, 157, 162, 166, 166, 171, 172, 174, 181, 186, 187, 190, 190, 202, 202, 203, 206, 216, 225, 230, 231, 234, 235, 236, 238, 255, 255, 261, 262, 267, 269, 278, 278, 280, 282, 282, 290, 292, 298, 299, 303, 310, 311, 321, 327, 343, 344, 353, 356, 363, 380, 385, 391, 403, 403, 405, 417, 425, 440, 445, 446, 446, 451, 469, 474, 476, 481, 494, 500, 506, 511, 520, 521, 526, 529, 568, 574, 580, 580, 702, 704, 706, 713, 721, 727, 753, 755, 763, 764, 777, 789, 795, 804, 811, 813, 829, 835, 839, 841, 849, 851, 875, 880, 886, 887, 893, 902], "frequencies_at_zone_boundary_cm-1": {"q = (0, 0, 1/2)": [44, 44, 47, 47, 84, 84, 96, 96, 103, 103, 106, 106, 110, 110, 115, 115, 129, 129, 131, 131, 138, 138, 141, 141, 152, 152, 154, 154, 167, 167, 172, 172, 173, 173, 185, 185, 191, 191, 203, 203, 215, 215, 219, 219, 232, 232, 236, 236, 242, 242, 261, 261, 266, 266, 269, 269, 276, 276, 284, 284, 288, 288, 296, 296, 303, 303, 308, 308, 331, 331, 344, 344, 350, 350, 377, 377, 392, 392, 406, 406, 412, 412, 428, 428, 444, 444, 460, 460, 467, 467, 476, 476, 499, 499, 510, 510, 526, 526, 545, 545, 568, 568, 582, 582, 704, 704, 710, 710, 733, 733, 763, 763, 773, 773, 784, 784, 798, 798, 822, 822, 837, 837, 837, 837, 854, 854, 879, 879, 887, 887, 898, 898], "q = (1/2, 0, 0)": [53, 68, 69, 70, 79, 81, 83, 83, 85, 93, 106, 108, 113, 119, 121, 122, 128, 129, 129, 129, 136, 136, 138, 142, 146, 150, 150, 152, 155, 161, 166, 171, 172, 183, 187, 189, 200, 201, 210, 210, 215, 216, 217, 220, 225, 228, 230, 233, 240, 242, 244, 249, 250, 269, 271, 276, 276, 277, 278, 280, 294, 297, 299, 299, 307, 307, 318, 323, 338, 338, 345, 355, 357, 366, 371, 374, 379, 391, 392, 402, 414, 425, 427, 436, 445, 448, 450, 464, 465, 470, 476, 483, 491, 496, 500, 511, 516, 525, 529, 534, 567, 568, 578, 581, 695, 707, 713, 720, 735, 745, 748, 762, 766, 775, 782, 782, 793, 802, 811, 818, 827, 834, 841, 852, 859, 875, 877, 884, 891, 892, 893, 896], "q = (1/2, 0, 1/2)": [65, 65, 74, 74, 81, 81, 89, 89, 95, 95, 100, 100, 117, 117, 119, 119, 122, 122, 124, 124, 135, 135, 142, 142, 148, 148, 153, 153, 156, 156, 167, 167, 181, 181, 184, 184, 200, 200, 213, 213, 215, 215, 220, 220, 225, 225, 234, 234, 239, 239, 248, 248, 259, 259, 267, 267, 275, 275, 287, 287, 292, 292, 303, 303, 313, 313, 322, 322, 329, 329, 347, 347, 367, 367, 370, 370, 381, 381, 401, 401, 422, 422, 435, 435, 442, 442, 450, 450, 465, 465, 481, 481, 494, 494, 506, 506, 522, 522, 534, 534, 571, 571, 575, 575, 700, 700, 725, 725, 732, 732, 761, 761, 772, 772, 775, 775, 799, 799, 816, 816, 827, 827, 847, 847, 874, 874, 881, 881, 888, 888, 894, 894], "q = (0, 1/2, 1/2)": [66, 66, 88, 88, 89, 89, 102, 102, 110, 110, 110, 110, 115, 115, 123, 123, 134, 134, 136, 136, 141, 141, 143, 143, 158, 158, 159, 159, 173, 173, 179, 179, 183, 183, 186, 186, 200, 200, 206, 206, 213, 213, 217, 217, 228, 228, 232, 232, 240, 240, 243, 243, 256, 256, 265, 265, 266, 266, 279, 279, 291, 291, 302, 302, 311, 311, 319, 319, 332, 332, 337, 337, 351, 351, 360, 360, 387, 387, 409, 409, 412, 412, 429, 429, 447, 447, 448, 448, 474, 474, 477, 477, 504, 504, 505, 505, 513, 513, 522, 522, 583, 583, 614, 614, 705, 705, 706, 706, 734, 734, 746, 746, 763, 763, 779, 779, 793, 793, 824, 824, 840, 840, 841, 841, 846, 846, 883, 883, 894, 894, 908, 908], "q = (0, 1/2, 0)": [67, 67, 77, 77, 94, 94, 98, 98, 107, 107, 113, 113, 117, 117, 123, 123, 134, 134, 142, 142, 144, 144, 147, 147, 150, 150, 159, 159, 170, 170, 178, 178, 187, 187, 190, 190, 195, 195, 211, 211, 214, 214, 215, 215, 226, 226, 232, 232, 243, 243, 246, 246, 255, 255, 261, 261, 274, 274, 277, 277, 284, 284, 299, 299, 313, 313, 318, 318, 331, 331, 341, 341, 354, 354, 355, 355, 391, 391, 401, 401, 422, 422, 425, 425, 444, 444, 450, 450, 465, 465, 486, 486, 498, 498, 506, 506, 511, 511, 530, 530, 580, 580, 615, 615, 704, 704, 708, 708, 728, 728, 752, 752, 763, 763, 784, 784, 789, 789, 820, 820, 839, 839, 843, 843, 847, 847, 883, 883, 892, 892, 910, 910], "q = (1/2, 1/2, 0)": [77, 77, 88, 88, 98, 98, 100, 100, 102, 102, 111, 111, 113, 113, 123, 123, 129, 129, 139, 139, 145, 145, 149, 149, 152, 152, 160, 160, 170, 170, 182, 182, 186, 186, 192, 192, 196, 196, 204, 204, 208, 208, 214, 214, 227, 227, 232, 232, 242, 242, 247, 247, 253, 253, 266, 266, 269, 269, 284, 284, 286, 286, 302, 302, 311, 311, 328, 328, 334, 334, 343, 343, 357, 357, 372, 372, 386, 386, 400, 400, 408, 408, 420, 420, 445, 445, 454, 454, 468, 468, 481, 481, 496, 496, 502, 502, 514, 514, 528, 528, 584, 584, 601, 601, 706, 706, 715, 715, 728, 728, 743, 743, 758, 758, 783, 783, 792, 792, 828, 828, 837, 837, 841, 841, 849, 849, 888, 888, 892, 892, 907, 907], "q = (1/2, 1/2, 1/2)": [83, 83, 87, 87, 93, 93, 103, 103, 107, 107, 115, 115, 118, 118, 121, 121, 130, 130, 132, 132, 137, 137, 143, 143, 161, 161, 161, 161, 169, 169, 181, 181, 184, 184, 189, 189, 195, 195, 203, 203, 214, 214, 216, 216, 230, 230, 231, 231, 238, 238, 243, 243, 259, 259, 260, 260, 277, 277, 281, 281, 288, 288, 295, 295, 312, 312, 327, 327, 339, 339, 340, 340, 358, 358, 368, 368, 391, 391, 397, 397, 412, 412, 418, 418, 451, 451, 451, 451, 465, 465, 482, 482, 494, 494, 506, 506, 519, 519, 519, 519, 593, 593, 593, 593, 706, 706, 720, 720, 734, 734, 735, 735, 757, 757, 773, 773, 806, 806, 822, 822, 836, 836, 839, 839, 854, 854, 889, 889, 899, 899, 899, 899]}, "dispersion_cm-1": {"(ζ, 0, 0)": {"ζ = 0": [0, 0, 0, 78, 79, 87, 87, 97, 101, 103, 107, 108, 113, 114, 119, 119, 123, "…", 883, 886, 887, 894, 902], "ζ = 1/4*": [33, 40, 58, 68, 71, 89, 91, 94, 99, 100, 106, 107, 108, 114, 119, "…", 883, 888, 889, 893, 900], "ζ = 1/2": [53, 68, 69, 70, 79, 81, 83, 83, 85, 93, 106, 108, 113, 119, 121, "…", 884, 891, 892, 893, 896]}, "(0, ζ, 0)": {"ζ = 0": [0, 0, 0, 78, 79, 86, 87, 97, 101, 103, 107, 108, 113, 114, 119, 119, 122, "…", 880, 887, 893, 899, 902], "ζ = 1/4*": [38, 41, 77, 83, 84, 87, 98, 101, 102, 106, 106, 110, 113, 119, 120, 123, "…", 882, 888, 895, 905, 906], "ζ = 1/2": [67, 67, 77, 77, 94, 94, 98, 98, 107, 107, 113, 113, 117, 117, 123, 123, 134, 134, 142, 142, 144, 144, 147, 147, 150, 150, 159, 159, 170, 170, "…", 843, 843, 847, 847, 883, 883, 892, 892, 910, 910]}, "(0, 0, ζ)": {"ζ = 0": [0, 0, 0, 78, 79, 86, 87, 97, 101, 103, 108, 108, 113, 114, 119, 119, 122, "…", 880, 886, 887, 893, 902], "ζ = 1/4*": [22, 24, 46, 64, 66, 93, 95, 98, 99, 102, 107, 109, 110, 114, 117, "…", 880, 887, 887, 895, 901], "ζ = 1/2": [44, 44, 47, 47, 84, 84, 96, 96, 103, 103, 106, 106, 110, 110, 115, 115, 129, 129, 131, 131, 138, 138, 141, 141, 152, 152, 154, 154, 167, 167, "…", 837, 837, 854, 854, 879, 879, 887, 887, 898, 898]}}, "density_of_states": {"bin_width_cm-1": 50, "percent_of_modes": [0, 5, 13, 10, 10, 9, 7, 5, 6, 5, 5, 2, 1, 0, 5, 5, 5, 5, 1]}, "mean_frequency_cm-1": 391, "mean_frequency_by_element_cm-1": {"Gd": 132, "Ga": 244, "Ge": 303, "O": 474}, "debye_temperature_of_the_mean_frequency_K": 750, "widest_gap_cm-1": 79, "branch_groups": [{"branches": 100, "range_cm-1": [0, 557], "kinetic_energy_percent": {"O": 56, "Ge": 21, "Gd": 12, "Ga": 12}}, {"branches": 4, "range_cm-1": [566, 616], "kinetic_energy_percent": {"O": 80, "Ge": 17}}, {"branches": 28, "range_cm-1": [695, 910], "kinetic_energy_percent": {"O": 90}}], "zero_point_energy_meV_per_atom": 72.7, "vibrational_free_energy_meV_per_atom": {"50 K": 73, "100 K": 71, "200 K": 62, "298 K": 46, "600 K": -38, "1000 K": -204}, "vibrational_entropy_J_per_K_mol_atoms": {"50 K": 1.2, "100 K": 4.8, "200 K": 12.5, "298 K": 19.1, "600 K": 33.6, "1000 K": 45.6}, "isochoric_heat_capacity_J_per_K_mol_atoms": {"50 K": 2.9, "100 K": 7.9, "200 K": 14.5, "298 K": 18.3, "600 K": 22.7, "1000 K": 24.1}, "isochoric_specific_heat_at_298_K_J_per_g_K": 0.415, "mean_on_site_force_constant_N_per_m": {"Gd": 206, "Ga": 319, "Ge": 583, "O": 270}, "rms_displacement_along_one_axis_at_298_K_Å": {"Gd": 0.068, "Ga": 0.067, "Ge": 0.064, "O": 0.088}, "rms_displacement_along_one_axis_at_0_K_Å": {"Gd": 0.031, "Ga": 0.036, "Ge": 0.034, "O": 0.057}, "rms_displacement_by_axis_at_298_K_Å": {"Gd": {"a": 0.072, "b": 0.062, "c": 0.069}, "Ga": {"a": 0.069, "b": 0.071, "c": 0.061}, "Ge": {"a": 0.067, "b": 0.056, "c": 0.066}, "O": {"a": 0.095, "b": 0.078, "c": 0.089}}}, "ground_state": {"method": "r²SCAN", "program": "dft", "energy_above_hull_meV_per_atom": 2, "magnetic_order": "ferromagnetic", "kind_of_order_is_decided_in_this_method": false}, "notes_on_the_results": {"notes": ["The optical frequencies at Γ are without the shift of the longitudinal modes, which takes none above the highest.", "The zone's boundary is listed only where a wave doubles the cell. The softest mode there has 36% of its kinetic energy on Gd, 28% on Ge, 22% on O and 14% on Ga, and moves the atoms mostly along a.", "The forces are those of its calculated ferromagnetic order at 0 K.", "The remaining notes are on the crystal's structure and ground state.", "The magnetic order is undecided, since the lowest states are too close to rank with confidence."]}, "run_times": {"this_property": ["r²SCAN single point, 299 runs (spin-polarised): from 35 s (44 atoms, 32 k-points) to 2.7 min (88 atoms, 16 k-points) on 16 vCPUs, summing to 8.2 h.", "PBEsol single point, 2 runs (44 atoms, spin-polarised): 15 s (18 k-points) and 30 s (90 k-points) on 16 vCPUs (AMD EPYC).", "PBEsol relaxation (44 atoms, 18 k-points, spin-polarised, 6 steps): 22 s on 16 vCPUs (AMD EPYC).", "PBEsol single point with band energies, 3 runs (44 atoms, 90 k-points, spin-polarised): from 32 s (bands at 10 k-points) to 71 s (bands at 73 k-points) on 16 vCPUs (AMD EPYC), summing to 2.3 min.", "PBEsol DFPT permittivity and Born charges with their ground state (44 atoms, 18 k-points, further k-points of its own for the field's response, spin-polarised): 2.5 min on 16 vCPUs (Intel Xeon).", "phonopy, phonon spectrum and thermal properties from given force constants (44 atoms): 14 s on 4 vCPUs (AMD EPYC).", "phonopy, phonon density of states from given force constants (44 atoms): 5 s on 4 vCPUs (AMD EPYC).", "phonopy, phonon dispersion from given force constants (44 atoms): 2 s on 4 vCPUs (AMD EPYC).", "Together these used 133 vCPU-hours."]}}